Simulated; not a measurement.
{"formula": "RbCdVBr6", "space_group": "C2", "property": "orbital make-up of the electronic states", "method": {"name": "r²SCAN+U+rVV10 (U = 1 eV on V), with Löwdin's projections of the states", "program": "our DFT code", "known_error": "In our tests on eleven compounds of Cr to Ni, VASP's U, which acts on other orbitals than our DFT code's, gave the d states 1 to 9 points more of the valence edge, in one made the lowest empty state another band's, and moved the d states' centre up by up to 0.4 eV and the anion's p down by up to 0.6 in the five where those were compared, while another choice of orbitals often changes a share by 10 to 60% of itself."}, "notes": ["Our DFT code projects the states on free atoms' orbitals, made orthogonal by Löwdin's method, and our own script averages over energy, so counts and shares are approximate.", "A shell's centre is the mean energy of the middle 80% of its filled states, over all its element's atoms, and its marks are the means around their 10% and 90% points. Its count includes its share of the bonds, so a formally empty shell has one too.", "In our tests against measurement (in arXiv:1505.05245 and arXiv:2007.11150), r²SCAN put the d states of Zn and Cd 1.6 to 3.2 eV too high.", "Energies are from the valence-band top, and states are counted down to −17 eV. A shell may have gaps between its marks, so its centre is a mean and needn't be a level. Weight in a distant band can pull a mark far out, and the centre too.", "The U lowers the filled states of the shell that it acts on and raises the empty ones, so these figures depend on its size.", "The shares of the highest filled and the lowest empty state are means over any states that are degenerate with them. Those within 0.3 eV can differ, since a flatter band nearby can outweigh that state.", "The rest of the states lies in shells that aren't named, such as most elements' outer s, or in no orbital, as between the atoms. Most metals' empty p shells aren't projected on, so their neighbours' counts and shares take in part of that weight.", "These states are calculated without spin–orbit coupling, which would split Br 4p and Rb 4p.", "The remaining notes are on the crystal's structure and ground state.", "The crystal's structure is within 0.1 Å of space group P312.", "In our tests on five chlorides and bromides, the gap in r²SCAN with a U was up to 1.5 eV too narrow.", "r²SCAN+U+rVV10 can choose the wrong magnetic order, or give one to a crystal that really has none.", "With a U, an order of the d orbitals can distort a crystal far more than it really does."], "caution": "The crystal's structure or ground state is in some doubt; see the notes after the results.", "values": {"filled_shells": {"Rb 4p": {"electrons_per_atom": 6.0, "centre_eV": -9.4, "lower_mark_eV": -9.4, "upper_mark_eV": -9.4}, "Cd 4d": {"electrons_per_atom": 10.0, "centre_eV": -7.18, "lower_mark_eV": -7.3, "upper_mark_eV": -7.0}, "V 3d": {"electrons_per_atom": 3.4, "centre_eV": -1.53, "lower_mark_eV": -3.5, "upper_mark_eV": -0.1}, "Br 4p": {"electrons_per_atom": 5.5, "centre_eV": -1.66, "lower_mark_eV": -3.2, "upper_mark_eV": -0.4}}, "shares_within_0.3_eV_of_the_valence_band_top_percent": {"Br 4p": 53, "V 3d": 45, "Cd 4d": 1, "the rest": 1}, "shares_within_0.3_eV_of_the_conduction_band_bottom_percent": {"V 3d": 85, "Br 4p": 13, "the rest": 2}, "shares_of_the_highest_filled_state_percent": {"V 3d": 51, "Br 4p": 47, "the rest": 1}, "shares_of_the_lowest_empty_state_percent": {"V 3d": 86, "Br 4p": 11, "the rest": 3}}, "structure": {"cell": {"a": 6.904, "b": 11.981, "c": 7.375, "beta": 90.44}, "sites": [["Rb", "2a", 0, 0, 0], ["Cd", "2b", 0, 0.3331, 0.5], ["V", "2b", 0, 0.6675, 0.5], ["Br", "4c", 0.1232, 0.5106, 0.7084], ["Br", "4c", 0.1677, 0.8081, 0.706], ["Br", "4c", 0.1999, 0.178, 0.7031]], "relaxed_in": "r²SCAN+U+rVV10 (U = 1 eV on V)", "starting_structure": "a calculated one from the Alexandria database"}, "ground_state": {"method": "r²SCAN+U+rVV10", "program": "our DFT code", "energy_above_hull_meV_per_atom": 48, "magnetic_order": "antiferromagnetic"}, "notes_on_the_results": {"notes": ["The highest energy at which Rb 4p holds most of the states is −9.33 eV, and the next band begins 2.05 eV above that.", "The remaining notes are on the crystal's structure and ground state.", "The crystal's relaxation began in space group P312 with 9 atoms in the primitive cell, and didn't keep that symmetry.", "The electrons with a U may settle in several states, and this is the lowest that a search found in this cell."]}, "run_times": {"this_property": ["Our DFT code, r²SCAN+U+rVV10 single point with density of states (18 atoms, 36 k-points, 324-point k-mesh for the density of states, spin-polarised): 9.1 min on 16 vCPUs (Intel Xeon)."]}}